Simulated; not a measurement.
{"formula": "Ca9Mn2N8", "space_group": "Cm", "property": "Bader charges", "method": {"name": "r²SCAN, with Bader's analysis of the density", "program": "our DFT code", "known_error": "In our tests on over 100 crystals, our DFT code's and VASP's mean charges of an element differed by 0.01 e in the median, and by about 0.3 e at most, in perchlorates, where our DFT code's match a calculation with all the electrons."}, "notes": ["Sites are numbered by element in the order of the structure's list, and are given only where an element's atoms differ by 0.05 e or more.", "A Bader charge is not an oxidation state: in a salt it's usually smaller, and in an alloy it also counts how the atoms share the space.", "Our own script averages the atoms' charges, and gives any maximum of the density on a bond between two like atoms of a non-metal or metalloid to those atoms.", "The remaining notes are on the crystal's structure and ground state.", "r²SCAN can choose the wrong magnetic order, or give one to a crystal that really has none."], "caution": "Some of these results are doubtful; see the notes after them.", "structure": {"cell": {"a": 17.818, "b": 4.921, "c": 7.843, "beta": 110.73}, "sites": [["Ca", "2a", 0, 0, 0], ["Ca", "2a", 0.0532, 0, 0.4375], ["Ca", "2a", 0.141, 0, 0.8742], ["Ca", "2a", 0.2818, 0, 0.6526], ["Ca", "2a", 0.4266, 0, 0.2174], ["Ca", "2a", 0.4965, 0, 0.6744], ["Ca", "2a", 0.6582, 0, 0.2593], ["Ca", "2a", 0.7978, 0, 0.002], ["Ca", "2a", 0.87, 0, 0.47], ["Mn", "2a", 0.2615, 0, 0.2329], ["Mn", "2a", 0.6601, 0, 0.6405], ["N", "2a", 0.1557, 0, 0.1989], ["N", "2a", 0.2835, 0, 0.0332], ["N", "2a", 0.3477, 0, 0.4405], ["N", "2a", 0.5732, 0, 0.4446], ["N", "2a", 0.6472, 0, 0.8379], ["N", "2a", 0.7521, 0, 0.616], ["N", "2a", 0.9319, 0, 0.1993], ["N", "2a", 0.9993, 0, 0.6981]], "relaxed_in": "r²SCAN", "starting_structure": "a calculated one from the Materials Project"}, "values": {"mean_charges_e": null}, "ground_state": {"method": "r²SCAN", "program": "our DFT code", "energy_above_hull_meV_per_atom": 84, "magnetic_order": "ferrimagnetic"}, "notes_on_the_results": {"notes": ["A run for this analysis departs from the ground state's: a moment differs by 0.51 μB. So one of the two isn't converged, or they are in different states. For that reason its figures, which follow, don't count as the crystal's values.", "Bader charges, in e, as each element's mean: Ca +1.40, Mn +0.85 and N −1.75.", "The density has maxima away from the nuclei, whose 0.29 electrons per formula unit belong to no atom.", "Where an element's atoms differ, their charges by site are: Ca1 +1.18, Ca2 +1.40, Ca3 +1.42, Ca4 +1.45, Ca5 +1.41, Ca6 +1.40, Ca7 +1.44, Ca8 +1.44, Ca9 +1.43, Mn1 +0.81, Mn2 +0.89, N1 −1.75, N2 −1.66, N3 −1.75, N4 −1.65, N5 −1.45, N6 −1.63, N7 −2.04 and N8 −2.05.", "The atoms' regions have mean volumes, in Å³, of: Ca 14.3, Mn 14.9 and N 19.4. They leave out 2% of the cell, where the density is under 0.001 electrons per bohr³ or belongs to no atom.", "The remaining notes are on the crystal's structure and ground state.", "The crystal's relaxation moved far from the starting structure.", "The crystal's relaxation began in space group C2/m with 19 atoms in the primitive cell, and didn't keep that symmetry.", "Against the structure on which the magnetic orders were first compared, the lowest one's relaxation strains the crystal by up to 1.2% and shifts atoms by up to 0.62 Å.", "Calculated moments can open a gap as narrow as this crystal's in one that is really a metal, as r²SCAN's do in TaSe₂, though a real gap may also be wider."]}, "run_times": {"this_property": ["Our DFT code, r²SCAN single point with Bader charges (19 atoms, 135 k-points, spin-polarised): 94 s on 16 vCPUs (AMD EPYC)."]}}